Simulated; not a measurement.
{"formula": "AgInSiSe4", "space_group": "I-4", "property": "band gap under pressure", "method": {"name": "r²SCAN+rVV10, from cells of slightly less and more volume with the shape and atoms relaxed, at 0 K", "program": "dft", "known_error": "In our tests of r²SCAN on nine mostly stiff crystals without moments, the gap's dE/d ln V was on average 1.0 eV from the measured one and its dE/dP 7 meV per GPa, though a soft crystal's error per GPa can be many times that."}, "notes": ["The remaining notes are on the crystal's structure and ground state.", "r²SCAN+rVV10 puts Cu's and Ag's filled d levels too high, so such a compound's gap is typically 0.6 to 1.1 eV too narrow, and can close."], "caution": "Some of these results are doubtful; see the notes after them.", "structure": {"cell": {"a": 6.045, "c": 10.284}, "sites": [["Ag", "2a", 0, 0, 0], ["In", "2b", 0, 0, 0.5], ["Si", "2c", 0, 0.5, 0.25], ["Se", "8g", 0.234, 0.2617, 0.3536]], "relaxed_in": "r²SCAN+rVV10", "starting_structure": "a calculated one from the Alexandria database"}, "values": {"gap_slope_with_pressure_meV_per_GPa": 97.7, "gap_slope_with_log_volume_eV": -3.3, "least_direct_gap_slope_with_log_volume_eV": -0.85, "hydrostatic_bulk_modulus_GPa": 33.8}, "ground_state": {"method": "r²SCAN+rVV10", "program": "dft", "energy_above_hull_meV_per_atom": 12, "band_gap_eV": 1.79, "magnetic_order": "none"}, "notes_on_the_results": {"notes": ["With 2% less and more volume (steps of 0.02 in ln V), and the shape and atoms relaxed, the pressure changes by +0.70 and −0.65 GPa, which is a bulk modulus of 33.8 GPa. Each 1% of volume changes a by 0.44% and c by 0.13%.", "The r²SCAN+rVV10 gap changes by +65 meV when squeezed and by −67 meV when stretched, so dE/d ln V is −3.30 eV and dE/dP is 97.7 meV per GPa.", "The least direct gap changes by +15 meV when squeezed and by −19 meV when stretched, so its dE/d ln V is −0.85 eV and its dE/dP is 25.1 meV per GPa.", "A slope of under 1 eV in the volume is within the method's error, so even its sign is unsure."]}, "run_times": {"this_property": ["r²SCAN+rVV10 relaxation in a fixed cell, 5 runs (7 atoms, 6×6×6 k-mesh): from 9 s (1 step) to 15 s (4 steps) on 16 vCPUs, summing to 55 s.", "r²SCAN+rVV10 single point with band energies, 3 runs (7 atoms, 4×4×4 k-mesh, bands at 44 k-points): 16 to 17 s each on 4 vCPUs (AMD EPYC), summing to 49 s.", "Together these used 18 vCPU-minutes."]}}